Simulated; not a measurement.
{"formula": "GaAlAs2", "space_group": "P-4m2", "property": "a dopant's or impurity's charge states, levels and formation energy", "of": {"defect": "Pd on Ga's site"}, "series": ["Guests on Ga's site in GaAlAs2 (P-4m2)", "Pd on Ga's site in different crystals"], "results": {"r²SCAN": {"method": {"name": "r²SCAN supercell at one k-point, searched from several starting structures in PBEsol, corrected for its size, and set against HSE06's band edges, with the energies of the states that are stable or nearly so from a larger supercell of 96 atoms at four k-points", "program": "VASP 6.6.1 for the supercells and the alignment of the band edges, and our DFT code for the host's permittivities, gap in HSE06 and competing phases, with our own scripts for the search, the relaxations and the size correction", "known_error": "As it's run here, against 33 measured levels of 4d and 5d metals on a site (21 in Si or Ge), this method was 0.18 eV off on average, or 14% of the gap (35% at worst), and mostly too high, where guessing mid-gap is 26% off. Any that it didn't find in the gap (5) count as at its edge. That passed our mark. The tests of the method as it's run here weren't blind: the calculation, and our rules for which values count, were refined after results on those cases had been seen, though nothing was fitted to them. Formation energies were checked only for 8 interstitial 3d metals in Si, and were 0.43 eV (16%) from measured ones on average, and mostly too low.", "formation_energies": "They are VASP's, all raised by 0.01 eV, which is our DFT code's difference from it on single points at a charge of −1, each with its own elements. That is because VASP's PAW files here are lighter."}, "values": {"host_band_gap_in_HSE06_eV": 1.85, "stable_charges": [1, 0, -1, -2], "transition_levels": [{"charges": "+1/0", "above_valence_band_eV": 0.36, "below_conduction_band_eV": 1.48}, {"charges": "0/-1", "above_valence_band_eV": 0.77, "below_conduction_band_eV": 1.08}, {"charges": "-1/-2", "above_valence_band_eV": 1.41, "below_conduction_band_eV": 0.44}], "formation_energy_with_fermi_level_at_valence_band_top_eV": {"+2": 2.24, "+1": 1.94, "0": 2.3, "-1": 3.07, "-2": 4.47, "-3": 6.38}, "formation_energy_with_fermi_level_in_mid_gap_eV": 2.15, "growth_for_these_energies": {"favours_the_defect": "most", "chemical_potentials_from_elements_at_0_K_eV": {"Pd": -0.75, "Ga": -0.76}, "in_equilibrium_with": ["solid PdAs₂ from the Materials Project", "solid GaAs from the Materials Project", "solid AlAs from the Materials Project", "solid PdAl from the Materials Project"]}, "unpaired_electrons": {"+1": null, "0": null, "-1": null, "-2": 1}, "capture_of_a_carrier": {"check_of_the_relaxation_energy": {"method": "r²SCAN in VASP, on its own structures, corrected for each cell's size", "in_the_first_supercell_at_one_k_point_eV": 0.12, "in_96_atoms_with_four_k_points_eV": 0.13}, "charge_before": 0, "captures": "electron", "zero_phonon_line_eV": 1.08, "relaxation_energy_eV": 0.12, "mean_phonon_energy_meV": 31, "huang_rhys_factor": 3.7, "classical_barrier_to_nonradiative_capture_eV": 2.02, "emission_peak_if_radiative_eV": 0.97, "emission_width_at_300_K_eV": 0.19}}, "bader_charges": {"method": "Bader's partition of r²SCAN's density in our DFT code, on VASP's structures and spins, in units of e. They are usually much smaller than formal charges.", "by_the_cell's_charge": {"+1": {"guest": -0.04, "atom_that_it_replaces": 0.79, "nearest_neighbours": [{"element": "As", "count": 4, "mean_charge": -1.16, "in_the_perfect_crystal": -1.45}]}, "0": {"guest": -0.08, "atom_that_it_replaces": 0.79, "nearest_neighbours": [{"element": "As", "count": 4, "mean_charge": -1.25, "in_the_perfect_crystal": -1.45}]}, "−1": {"guest": -0.08, "atom_that_it_replaces": 0.79, "nearest_neighbours": [{"element": "As", "count": 4, "mean_charge": -1.34, "in_the_perfect_crystal": -1.45}]}, "−2": {"guest": -0.18, "atom_that_it_replaces": 0.79, "nearest_neighbours": [{"element": "As", "count": 4, "mean_charge": -1.42, "in_the_perfect_crystal": -1.45}]}}}, "second_code": {"method": "Our DFT code repeated the stable states in r²SCAN as single points on VASP's structures and spins, with its own PAW files and its own energies of the elements. It then searched each for a lower electronic state, with the spin free and the atoms held. The structures, the band edges, any change in a larger supercell and any hydrogen-like estimate are taken from the first calculation, so those aren't checked.", "levels_above_valence_band": {"(+1/0)": {"VASP_eV": 0.36, "dft_eV": 0.36, "difference_as_percent_of_the_gap": 0.1}, "(0/−1)": {"VASP_eV": 0.77, "dft_eV": 0.76, "difference_as_percent_of_the_gap": -0.4}, "(−1/−2)": {"VASP_eV": 1.41, "dft_eV": 1.4, "difference_as_percent_of_the_gap": -0.2}}, "formation_energy_from_the_elements_in_mid_gap": {"VASP_eV": 2.15, "dft_eV": 2.16, "difference_as_percent": 0.6}, "search_by_charge": {"+1": "It found no state more than 0.05 eV lower.", "0": "It found no state more than 0.05 eV lower.", "−1": "It found no state more than 0.05 eV lower.", "−2": "It found no state more than 0.05 eV lower."}}}, "HSE06": {"method": {"name": "HSE06 supercell at one k-point, with the atoms relaxed from where r²SCAN left them after a search in PBEsol, and corrected for its size, with r²SCAN's changes of energy in a larger supercell of 96 atoms at four k-points", "program": "Our DFT code, after the semilocal runs in VASP 6.6.1, with our own scripts for the search, the relaxations and the size correction", "known_error": "As it's run here, against 33 measured levels of 4d and 5d metals on a site (21 in Si or Ge), this method was 0.12 eV off on average, or 10% of the gap (32% at worst), and mostly too high, where guessing mid-gap is 26% off. Any that it didn't find in the gap (6) count as at its edge. That passed our mark. The tests of the method as it's run here weren't blind: the calculation, and our rules for which values count, were refined after results on those cases had been seen, though nothing was fitted to them."}, "values": {"host_band_gap_eV": 1.85, "stable_charges": [1, 0, -1, -2], "transition_levels": [{"charges": "+1/0", "above_valence_band_eV": 0.24, "below_conduction_band_eV": 1.6}, {"charges": "0/-1", "above_valence_band_eV": 0.67, "below_conduction_band_eV": 1.18}, {"charges": "-1/-2", "above_valence_band_eV": 1.36, "below_conduction_band_eV": 0.49}], "capture_of_a_carrier": {"check_of_the_relaxation_energy": {"method": "r²SCAN in VASP, on its own structures, corrected for each cell's size", "in_the_first_supercell_at_one_k_point_eV": 0.12, "in_96_atoms_with_four_k_points_eV": 0.13}, "charge_before": 0, "captures": "electron", "zero_phonon_line_eV": 1.18, "relaxation_energy_eV": 0.13, "mean_phonon_energy_meV": 30, "huang_rhys_factor": 4.2, "classical_barrier_to_nonradiative_capture_eV": 2.19, "emission_peak_if_radiative_eV": 1.05, "emission_width_at_300_K_eV": 0.2}}}, "DD-RSH-CAM": {"method": {"name": "DD-RSH-CAM supercell at one k-point, with the atoms relaxed from where r²SCAN left them after a search in PBEsol, and corrected for its size, with r²SCAN's changes of energy in a larger supercell of 96 atoms at four k-points", "program": "Our DFT code, after the semilocal runs in VASP 6.6.1, with our own scripts for the search, the relaxations and the size correction", "known_error": "As it's run here, against 31 measured levels of 4d and 5d metals on a site (21 in Si or Ge), this method was 0.17 eV off on average, or 13% of the gap (32% at worst), and mostly too high, where guessing mid-gap is 25% off. Any that it didn't find in the gap (6) count as at its edge. That passed our mark. It gave no value for 2 more. The tests of the method as it's run here weren't blind: the calculation, and our rules for which values count, were refined after results on those cases had been seen, though nothing was fitted to them."}, "values": {"host_band_gap_eV": 2.01, "stable_charges": [1, 0, -1, -2], "transition_levels": [{"charges": "+1/0", "above_valence_band_eV": 0.3, "below_conduction_band_eV": 1.72}, {"charges": "0/-1", "above_valence_band_eV": 0.69, "below_conduction_band_eV": 1.32}, {"charges": "-1/-2", "above_valence_band_eV": 1.42, "below_conduction_band_eV": 0.59}], "capture_of_a_carrier": {"check_of_the_relaxation_energy": {"method": "r²SCAN in VASP, on its own structures, corrected for each cell's size", "in_the_first_supercell_at_one_k_point_eV": 0.12, "in_96_atoms_with_four_k_points_eV": 0.13}, "charge_before": 0, "captures": "electron", "zero_phonon_line_eV": 1.32, "relaxation_energy_eV": 0.13, "mean_phonon_energy_meV": 30, "huang_rhys_factor": 4.3, "classical_barrier_to_nonradiative_capture_eV": 2.8, "emission_peak_if_radiative_eV": 1.2, "emission_width_at_300_K_eV": 0.2}}}}, "formation_energy_from_the_elements_in_mid_gap": {"about": "The guest comes from its element at 0 K, and any atom that it replaces returns to its own, so no compound limits their chemical potentials. The Fermi level is in the middle of HSE06's gap, and each method has its own lowest charge there. The elements have r²SCAN's structures and magnetic orders in each method, but for weak moments and moves worth under 0.05 eV, and any change that r²SCAN found in a larger supercell is added in each. Unless it's noted otherwise, the r²SCAN and rev-vdW-DF2 values are VASP's, shifted by our DFT code's difference from it on single points in r²SCAN. The HSE06 value comes from the same code and supercells as its levels, with no dispersion forces. The rev-vdW-DF2 value comes from single points in VASP on r²SCAN's structures and spins, at each charge within 0.5 eV of the lowest in r²SCAN. HSE06's and rev-vdW-DF2's formation energies haven't been checked against measurements. HSE06's value rests on elemental Pd, and a hybrid is poorly suited to a metal with partly filled d bands.", "r²SCAN": {"program": "VASP, shifted towards our DFT code", "charge": -1, "energy_eV": 2.16}, "HSE06": {"program": "our DFT code", "charge": -1, "energy_eV": 1.96, "by_charge_with_fermi_level_at_valence_band_top_eV": {"+1": 1.98, "0": 2.22, "−1": 2.89, "−2": 4.24}}, "rev-vdW-DF2": {"program": "VASP, shifted towards our DFT code", "charge": -1, "energy_eV": 1.99}, "agreement": {"on_the_sign": "they agree", "spread_eV": 0.2, "spread_as_percent_of_the_mean_size": 10}}, "explaining_quantities": {"about": "These are for the first supercell, and the charges that came out stable, except those whose energy is only an estimate. Each functional relaxes from the last one's structure, and stops once it's predicted to gain under 8 meV more (16 in r²SCAN, after its first step), so distances may be a few hundredths of an Å off its own minimum, or still the last one's. One k-point can split bonds that should be equal, by as much as 6% for a soft centre in a narrow gap, and so a splitting of that size doesn't show a real distortion. A guest's move off its site may be false too. Orbitals are Kohn–Sham ones at the supercell's one k-point, which misses the band edges, and count from that functional's own valence-band top with no correction for the cell's charge, so they aren't transition levels. The nearest atoms needn't all be bonded.", "host_band_edges_on_r²SCAN's_structure_with_the_mean_potentials_aligned": {"r²SCAN": {"valence_band_top_eV": 0.0, "conduction_band_bottom_eV": 1.45}, "HSE06": {"valence_band_top_eV": -0.2, "conduction_band_bottom_eV": 1.65}}, "host_static_permittivity_in_r²SCAN_principal_values": [11.8, 11.8, 11.8], "r²SCAN": {"moments_and_shares": "within VASP's atomic spheres", "nearest_atoms_of_the_replaced_atom_Å": {"As": [2.46, 2.46, 2.46, 2.46]}, "by_charge": {"+1": {"is_settled": false, "nearest_atoms_Å": {"As": [2.46, 2.46, 2.46, 2.47]}, "guest_off_its_site_Å": 0.03, "largest_move_of_a_host_atom_Å": 0.05, "the_cell's_moment_μB": 2, "moment_on_the_guest_μB": 0.54, "highest_filled_orbital": {"eV": 0.0, "percent_on_the_guest": 30}, "lowest_empty_orbital": {"eV": 0.39, "percent_on_the_guest": 28}}, "0": {"is_settled": false, "nearest_atoms_Å": {"As": [2.45, 2.45, 2.46, 2.48]}, "guest_off_its_site_Å": 0.07, "largest_move_of_a_host_atom_Å": 0.14, "the_cell's_moment_μB": 1, "moment_on_the_guest_μB": 0.3, "highest_filled_orbital": {"eV": 0.24, "percent_on_the_guest": 41}, "lowest_empty_orbital": {"eV": 0.63, "percent_on_the_guest": 35}}, "-1": {"is_settled": false, "nearest_atoms_Å": {"As": [2.46, 2.47, 2.48, 2.48]}, "guest_off_its_site_Å": 0.05, "largest_move_of_a_host_atom_Å": 0.09, "the_cell's_moment_μB": 2, "moment_on_the_guest_μB": 0.64, "highest_filled_orbital": {"eV": 0.56, "percent_on_the_guest": 34}, "lowest_empty_orbital": {"eV": 0.86, "percent_on_the_guest": 49}}, "-2": {"nearest_atoms_Å": {"As": [2.45, 2.46, 2.46, 2.47]}, "guest_off_its_site_Å": 0.03, "largest_move_of_a_host_atom_Å": 0.1, "the_cell's_moment_μB": 1, "moment_on_the_guest_μB": 0.37, "highest_filled_orbital": {"eV": 0.85, "percent_on_the_guest": 52}, "lowest_empty_orbital": {"eV": 1.31, "percent_on_the_guest": 51}}}}, "HSE06": {"moments_and_shares": "Hirshfeld's and Voronoi's, in our DFT code", "nearest_atoms_of_the_replaced_atom_Å": {"As": [2.46, 2.46, 2.46, 2.46]}, "by_charge": {"+1": {"nearest_atoms_Å": {"As": [2.45, 2.45, 2.46, 2.46]}, "guest_off_its_site_Å": 0.02, "largest_move_of_a_host_atom_Å": 0.06, "the_cell's_moment_μB": 2, "moment_on_the_guest_μB": 0.57, "highest_filled_orbital": {"eV": -0.11, "percent_on_the_guest": 15}, "lowest_empty_orbital": {"eV": 0.65, "percent_on_the_guest": 19}}, "0": {"nearest_atoms_Å": {"As": [2.44, 2.45, 2.46, 2.48]}, "guest_off_its_site_Å": 0.07, "largest_move_of_a_host_atom_Å": 0.16, "the_cell's_moment_μB": 1, "moment_on_the_guest_μB": 0.33, "highest_filled_orbital": {"eV": 0.09, "percent_on_the_guest": 20}, "lowest_empty_orbital": {"eV": 0.95, "percent_on_the_guest": 24}}, "-1": {"nearest_atoms_Å": {"As": [2.46, 2.47, 2.47, 2.47]}, "guest_off_its_site_Å": 0.07, "largest_move_of_a_host_atom_Å": 0.1, "the_cell's_moment_μB": 2, "moment_on_the_guest_μB": 0.71, "highest_filled_orbital": {"eV": 0.43, "percent_on_the_guest": 18}, "lowest_empty_orbital": {"eV": 1.28, "percent_on_the_guest": 34}}, "-2": {"nearest_atoms_Å": {"As": [2.44, 2.45, 2.47, 2.47]}, "guest_off_its_site_Å": 0.04, "largest_move_of_a_host_atom_Å": 0.12, "the_cell's_moment_μB": 1, "moment_on_the_guest_μB": 0.43, "highest_filled_orbital": {"eV": 0.67, "percent_on_the_guest": 30}, "lowest_empty_orbital": {"eV": 1.79, "percent_on_the_guest": 38}}}}, "DD-RSH-CAM": {"moments_and_shares": "Hirshfeld's and Voronoi's, in our DFT code", "nearest_atoms_of_the_replaced_atom_Å": {"As": [2.46, 2.46, 2.47, 2.47]}, "by_charge": {"+1": {"nearest_atoms_Å": {"As": [2.45, 2.45, 2.45, 2.46]}, "guest_off_its_site_Å": 0.03, "largest_move_of_a_host_atom_Å": 0.06, "the_cell's_moment_μB": 2, "moment_on_the_guest_μB": 0.6, "highest_filled_orbital": {"eV": -0.12, "percent_on_the_guest": 13}, "lowest_empty_orbital": {"eV": 0.76, "percent_on_the_guest": 17}}, "0": {"nearest_atoms_Å": {"As": [2.44, 2.44, 2.45, 2.47]}, "guest_off_its_site_Å": 0.07, "largest_move_of_a_host_atom_Å": 0.17, "the_cell's_moment_μB": 1, "moment_on_the_guest_μB": 0.35, "highest_filled_orbital": {"eV": 0.07, "percent_on_the_guest": 17}, "lowest_empty_orbital": {"eV": 1.06, "percent_on_the_guest": 22}}, "-1": {"nearest_atoms_Å": {"As": [2.46, 2.47, 2.47, 2.47]}, "guest_off_its_site_Å": 0.07, "largest_move_of_a_host_atom_Å": 0.11, "the_cell's_moment_μB": 2, "moment_on_the_guest_μB": 0.76, "highest_filled_orbital": {"eV": 0.39, "percent_on_the_guest": 15}, "lowest_empty_orbital": {"eV": 1.47, "percent_on_the_guest": 34}}, "-2": {"nearest_atoms_Å": {"As": [2.44, 2.44, 2.47, 2.48]}, "guest_off_its_site_Å": 0.04, "largest_move_of_a_host_atom_Å": 0.14, "the_cell's_moment_μB": 1, "moment_on_the_guest_μB": 0.49, "highest_filled_orbital": {"eV": 0.62, "percent_on_the_guest": 26}, "lowest_empty_orbital": {"eV": 2.06, "percent_on_the_guest": 39}}}}}, "structure": {"host": {"relaxed_in": "r²SCAN", "relaxed_by": "our DFT code", "cell": {"a": 4.014, "c": 5.669}, "sites": [["Ga", "1a", 0, 0, 0], ["Al", "1c", 0.5, 0.5, 0.5], ["As", "2g", 0, 0.5, 0.2507]], "starting_structure": "an ordered model of a disordered alloy, made by putting other elements into a structure from the Materials Project or the Crystallography Open Database and relaxing it with the learned potential PET-OMat"}, "defect_in_r²SCAN": {"supercell_vectors_Å": [[-4.014, -8.028, -5.669], [4.014, -8.028, 5.669], [-8.028, 4.014, 5.669]], "the_16_nearest_atoms_from_the_guest_by_charge_Å": {"+1, not settled": [["As", -0.02, 1.99, 1.44], ["As", -0.01, -2.0, 1.43], ["As", 2.0, -0.01, -1.44], ["As", -2.01, 0.0, -1.43], ["Ga", 0.0, 3.99, -0.06], ["Al", 2.02, 1.99, 2.81], ["Ga", -0.01, -4.0, -0.07], ["Al", 2.03, -2.0, 2.82], ["Ga", 4.01, -0.01, -0.02], ["Al", -2.04, -2.0, 2.82], ["Al", -2.05, 2.0, 2.83], ["Ga", -4.02, 0.0, -0.03], ["Al", 2.0, 2.01, -2.88], ["Al", 1.99, -2.02, -2.88], ["Al", -1.99, -2.01, -2.88], ["Al", -2.0, 2.02, -2.88]], "0, not settled": [["As", 0.1, -1.94, 1.49], ["As", 0.08, 1.94, 1.5], ["As", -1.92, 0.0, -1.54], ["As", 2.0, -0.02, -1.47], ["Ga", 0.07, 3.9, -0.04], ["Ga", -3.9, -0.01, -0.08], ["Ga", 0.06, -3.92, -0.04], ["Al", -1.95, -2.0, 2.83], ["Al", -1.97, 2.0, 2.84], ["Ga", 4.0, -0.01, -0.05], ["Al", -1.95, -2.01, -2.92], ["Al", -1.96, 2.0, -2.92], ["Al", 2.05, 1.97, -2.9], ["Al", 2.1, 2.01, 2.86], ["Al", 2.1, -2.02, 2.87], ["Al", 2.07, -2.01, -2.91]], "-1, not settled": [["As", -1.93, -0.01, -1.53], ["As", 2.0, -0.01, -1.46], ["As", 0.09, 1.98, 1.49], ["As", 0.08, -1.98, 1.48], ["Ga", -3.9, -0.01, -0.06], ["Ga", 0.05, 3.93, 0.01], ["Ga", 0.05, -3.94, 0.02], ["Al", -1.93, 2.01, 2.84], ["Al", -1.93, -2.02, 2.84], ["Ga", 3.99, 0.0, -0.03], ["Al", -1.97, 1.99, -2.88], ["Al", -1.97, -2.01, -2.88], ["Al", 2.06, 1.98, -2.87], ["Al", 2.07, -2.0, -2.87], ["Al", 2.06, -2.04, 2.87], ["Al", 2.07, 2.03, 2.87]], "-2": [["As", 0.0, 1.94, 1.5], ["As", 0.01, -1.94, 1.5], ["As", -2.02, -0.01, -1.41], ["As", 2.03, 0.0, -1.41], ["Ga", -0.03, 3.92, 0.07], ["Ga", 0.0, -3.92, 0.07], ["Al", 2.03, 1.95, -2.8], ["Al", -2.05, 1.95, -2.8], ["Al", -2.04, -1.96, -2.8], ["Al", 2.04, -1.96, -2.81], ["Ga", 4.0, 0.01, -0.02], ["Ga", -4.01, 0.0, -0.05], ["Al", -1.99, -2.0, 2.86], ["Al", -1.99, 2.03, 2.86], ["Al", 1.99, -2.03, 2.88], ["Al", 1.98, 2.04, 2.88]]}}}, "notes": {"on all the methods": ["Charges from +3 to −3 were calculated, in a supercell of 48 atoms whose images lie 10.6 Å apart. There, at one mean-value k-point, away from Γ, VASP relaxed 59 defect structures with PBEsol, and then, with r²SCAN, the best at each charge that the defect held. A relaxation stops, often at its first step in the second functional, once it is predicted to gain under 4 meV more in the first or 8 meV in the second (16 after its first step), and that gain is counted. One that runs out of steps may have up to 50 meV left. The size correction (after Kumagai and Oba) uses a static permittivity of 11.8. Of the structures in PBEsol, 32 began from random distortions, at charges of +2, +1, 0, −1, −2 and −3. Where PBEsol left other forms near the best there, the lowest few were relaxed in r²SCAN too. That stage found no clearly lower state that is counted.", "Only the nearest neighbours are listed, so longer bonds may be left out.", "Every value leaves out spin–orbit coupling, which in r²SCAN narrows the host's gap by 0.10 eV (7%).", "The host was relaxed with its symmetry kept. On a coarser k-mesh that both codes took, VASP's gap with the supercell's PAW files differs from our DFT code's in HSE06 by −0.003 eV (−0.2%), and in DD-RSH-CAM by −0.003 eV (−0.2%).", "DD-RSH-CAM's share of exact exchange comes from the electronic permittivity in r²SCAN, and wasn't made self-consistent. Fitted to the screening in the random-phase approximation on r²SCAN's bands, its inverse range is 1.20 Å⁻¹.", "The search can still miss a lower structure. In 91 settled defects of a random sample, twelve further random starting structures at each charge that they held lowered the least energy at some Fermi level by over 0.1 eV in 11, in r²SCAN's first supercell. The median of those falls was 0.4 eV (17% of the gap), and the largest 1.9 eV. Counting unstable charges too, 27 of 424 states fell by over 0.1 eV. This record's values include no such further random structures.", "To scale any error here, 0.1 eV is 5.4% of this crystal's gap in HSE06. The tests and other runs of ours that the methods' notes cite mostly used earlier builds of the programs."], "on r²SCAN": ["Aligned by the mean electrostatic potential, HSE06's valence-band top lies 0.20 eV below r²SCAN's, and its conduction-band bottom 0.19 eV above r²SCAN's, whose gap is 1.45 eV with the supercell's settings. Unless it is said below, a deep level stays put while those edges move, so its depth changes by that edge's shift.", "With r²SCAN, VASP also relaxed the states that are stable or nearly so in a larger supercell, of 96 atoms whose images lie 13.9 Å apart, and corrected them likewise. That changed their energies by +0.24 eV at +1, +0.22 eV at 0, +0.08 eV at −1, +0.08 eV at −2 and −0.14 eV at −3. In that cell they and the perfect crystal were last relaxed with four k-points in place of one, which by itself changed their energies by up to 0.11 eV. The results include those changes, while the structures and the relaxation that follows a capture are the first cell's. Any other charge takes the change of the nearest one that was repeated. Counting from the valence-band top, the first cell alone gave (+1/0) at 0.38 eV; (0/−1) at 0.90 eV; (−1/−2) at 1.41 eV. A still larger cell might move (0/−1) by up to as much again, either way.", "Where one more hole or electron leaves the structure and the other spins much as they were, the number of such carriers that are taken to move with their band edge grows by at most one, and beyond the stable charges it doesn't fall. ", "At a charge of −1, with two unpaired electrons and 48% of the atoms' spin on one Pd, it has 4 As at 2.47 Å, where Ga had 4 As at 2.46 Å. At a charge of −2, with one unpaired electron and 53% of the atoms' spin on one Pd, it has 4 As at 2.46 Å, where Ga had 4 As at 2.46 Å. At a charge of 0, with one unpaired electron and 46% of the atoms' spin on one Pd, it has 4 As at 2.45 to 2.48 Å, where Ga had 4 As at 2.46 Å. At a charge of +1, with two unpaired electrons and 43% of the atoms' spin on one Pd, it has 4 As at 2.46 Å, where Ga had 4 As at 2.46 Å.", "These energies put the crystal 4 meV per atom above its competing phases of other formulas, which is within the functional's error, so it is taken as level with them, which narrows the chemical potentials' range or fixes them.", "At a charge of 0 the defect can capture an electron from the conduction-band bottom, which frees 1.08 eV. The atoms then move, by 1.3 amu^½ Å in mass-weighted distance, and give 0.12 eV to phonons, so the emission peaks at 0.97 eV. Of that relaxation, 0.03 eV is the correction for the cell's size, mostly for the ions' polarisation beyond it. The motion and its forces are only those within the cell. By the forces that set off that motion, the phonons' mean energy is 31 meV, and so the Huang–Rhys factor is 3.7. That makes the band 0.14 eV wide at half its height in the cold, and 0.19 eV at 300 K. The two states' parabolas cross 2.0 eV up, which is the classical barrier to capture without light. Any error in HSE06's gap passes into these energies. Stiff modes rule the phonons' mean energy, so the Huang–Rhys factor is a lower bound. This isn't the light of a transition within Pd's own d or f shells, which wasn't calculated. In our tests of an earlier version of this method in GaN, emission peaks were 0.15 to 0.9 eV too low, or 4 to 26% of its gap.", "Where Pd has a partly filled d or f shell, its levels are less sure, since r²SCAN misplaces such a shell. The spin isn't settled, since in the first supercell, with no unpaired electrons the charge of +1 lies only about 0.05 eV higher than with two; and with three unpaired electrons the charge of 0 lies only about 0.04 eV higher than with one; and with no unpaired electrons the charge of −1 lies only about 0.03 eV higher than with two.", "At a charge of +3 and +2, where it isn't stable, the last carriers may be the band's own, which only so small a cell holds near the defect.", "The chemical potentials rest on energies at 0 K in r²SCAN, by our DFT code, of the elements, the host and any competing phases, each relaxed within its symmetry and searched for lower magnetic states in small cells. Those phases were picked from lists of known and predicted crystals by earlier calculations and learned potentials' estimates, so one may have been missed. Unmeasured cells that seem to be only the host with a little of the guest weren't counted."], "on HSE06": ["Our DFT code then relaxed the perfect cell and ten of the defect's structures in HSE06, on the same lattice. The perfect cell's atoms hardly moved. The valence-band top and the gap of 1.85 eV are HSE06's by our DFT code for the crystal's own cell, whose atoms were relaxed likewise, but on a k-mesh and with its symmetry kept. That hardly changed the gap.", "At each structure's end our DFT code searched for a lower electronic state, with the net spin free. The atoms were held in that search, so it can miss a state that is lower only once they have moved. For the states that count it found none more than 0.03 eV lower.", "With r²SCAN, VASP also relaxed the states that are stable or nearly so in a larger supercell, of 96 atoms whose images lie 13.9 Å apart, and corrected them likewise. That changed their energies by +0.24 eV at +1, +0.22 eV at 0, +0.08 eV at −1, +0.08 eV at −2 and −0.14 eV at −3. In that cell they and the perfect crystal were last relaxed with four k-points in place of one, which by itself changed their energies by up to 0.11 eV. HSE06 wasn't run in that cell, and its energies at those charges are given the same changes. A still larger cell might move a level by up to as much again, either way. Any other charge takes the change of the nearest one that was repeated.", "As the Fermi level rises through the gap, the defect's charge goes from +1 to 0, then −1, then −2. (+1/0) lies 0.24 eV above the valence-band top and 1.60 eV below the conduction-band bottom. (0/−1) lies 0.67 eV above the valence-band top and 1.18 eV below the conduction-band bottom. (−1/−2) lies 1.36 eV above the valence-band top and 0.49 eV below the conduction-band bottom.", "Counting from the valence-band top, the study from r²SCAN's energies, in the same gap, has (+1/0) at 0.36 eV; (0/−1) at 0.77 eV; (−1/−2) at 1.41 eV.", "At a charge of −1, with two unpaired electrons and 36% of the atoms' spin on one Pd, it has 4 As at 2.47 Å, where Ga had 4 As at 2.46 Å. At a charge of 0, with one unpaired electron and 53% of the atoms' spin on one Pd and one As, it has 4 As at 2.44 to 2.48 Å, where Ga had 4 As at 2.46 Å. At a charge of −2, with one unpaired electron and 43% of the atoms' spin on one Pd, it has 4 As at 2.44 to 2.47 Å, where Ga had 4 As at 2.46 Å. At a charge of +1, with two unpaired electrons and 57% of the atoms' spin on one Pd and two As, it has 4 As at 2.46 Å, where Ga had 4 As at 2.46 Å.", "The defect's own relaxation in HSE06 gained 0.01 eV at +3, 0.01 eV at +2, 0.00 eV at +1, 0.01 eV at 0, 0.00 eV at −1, 0.01 eV at −2 and 0.00 eV at −3.", "At a charge of 0 the defect can capture an electron from the conduction-band bottom, which frees 1.18 eV. The atoms then move, by 1.5 amu^½ Å in mass-weighted distance, and give 0.13 eV to phonons, so the emission peaks at 1.05 eV. Of that relaxation, 0.03 eV is the correction for the cell's size, mostly for the ions' polarisation beyond it. The motion and its forces are only those within the cell. By the forces that set off that motion, the phonons' mean energy is 30 meV, and so the Huang–Rhys factor is 4.2. That makes the band 0.14 eV wide at half its height in the cold, and 0.20 eV at 300 K. The two states' parabolas cross 2.2 eV up, which is the classical barrier to capture without light. Any error in HSE06's gap passes into these energies. Stiff modes rule the phonons' mean energy, so the Huang–Rhys factor is a lower bound. This isn't the light of a transition within Pd's own d or f shells, which wasn't calculated. This hybrid's light, as it's calculated here, wasn't checked against measurement.", "Where Pd has a partly filled d or f shell, its levels are less sure, since its starting structures and spins come from semilocal functionals, and a hybrid too can misplace such a shell."], "on DD-RSH-CAM": ["Our DFT code then relaxed the perfect cell and ten of the defect's structures in DD-RSH-CAM, on the same lattice. The perfect cell's atoms moved by up to 0.01 Å, which gained 0.01 eV, and the defect's structures were given the same moves beforehand. The valence-band top and the gap of 2.01 eV are DD-RSH-CAM's by our DFT code for the crystal's own cell, whose atoms were relaxed likewise, but on a k-mesh and with its symmetry kept. That narrowed the gap by 0.01 eV. DD-RSH-CAM's share of exact exchange falls from 100% at short range to 10% at long range, which is the inverse of the crystal's electronic permittivity, and is half way between at 0.4 Å.", "At each structure's end our DFT code searched for a lower electronic state, with the net spin free. The atoms were held in that search, so it can miss a state that is lower only once they have moved. For the states that count it found none more than 0.03 eV lower.", "With r²SCAN, VASP also relaxed the states that are stable or nearly so in a larger supercell, of 96 atoms whose images lie 13.9 Å apart, and corrected them likewise. That changed their energies by +0.24 eV at +1, +0.22 eV at 0, +0.08 eV at −1, +0.08 eV at −2 and −0.14 eV at −3. In that cell they and the perfect crystal were last relaxed with four k-points in place of one, which by itself changed their energies by up to 0.11 eV. DD-RSH-CAM wasn't run in that cell, and its energies at those charges are given the same changes. A still larger cell might move a level by up to as much again, either way. Any other charge takes the change of the nearest one that was repeated.", "As the Fermi level rises through the gap, the defect's charge goes from +1 to 0, then −1, then −2. (+1/0) lies 0.30 eV above the valence-band top and 1.72 eV below the conduction-band bottom. (0/−1) lies 0.69 eV above the valence-band top and 1.32 eV below the conduction-band bottom. (−1/−2) lies 1.42 eV above the valence-band top and 0.59 eV below the conduction-band bottom.", "Counting from the valence-band top, the study from r²SCAN's energies, in HSE06's gap of 1.8 eV, has (+1/0) at 0.36 eV; (0/−1) at 0.77 eV; (−1/−2) at 1.41 eV. That puts (+1/0) 1.48 eV, (0/−1) 1.08 eV and (−1/−2) 0.44 eV below HSE06's conduction-band bottom.", "At a charge of −1, with two unpaired electrons and 38% of the atoms' spin on one Pd, it has 4 As at 2.47 Å, where Ga had 4 As at 2.46 Å. At a charge of 0, with one unpaired electron and 55% of the atoms' spin on one Pd and one As, it has 4 As at 2.44 to 2.47 Å, where Ga had 4 As at 2.46 Å. At a charge of −2, with one unpaired electron and 49% of the atoms' spin on one Pd, it has 4 As at 2.44 to 2.48 Å, where Ga had 4 As at 2.46 Å. At a charge of +1, with two unpaired electrons and 59% of the atoms' spin on one Pd and two As, it has 4 As at 2.45 Å, where Ga had 4 As at 2.46 Å.", "The defect's own relaxation in DD-RSH-CAM gained 0.01 eV at +3, 0.01 eV at +2, 0.01 eV at +1, 0.01 eV at 0, 0.01 eV at −1, 0.01 eV at −2 and 0.01 eV at −3.", "At a charge of 0 the defect can capture an electron from the conduction-band bottom, which frees 1.32 eV. The atoms then move, by 1.5 amu^½ Å in mass-weighted distance, and give 0.13 eV to phonons, so the emission peaks at 1.20 eV. Of that relaxation, 0.03 eV is the correction for the cell's size, mostly for the ions' polarisation beyond it. The motion and its forces are only those within the cell. By the forces that set off that motion, the phonons' mean energy is 30 meV, and so the Huang–Rhys factor is 4.3. That makes the band 0.14 eV wide at half its height in the cold, and 0.20 eV at 300 K. The two states' parabolas cross 2.8 eV up, which is the classical barrier to capture without light. Any error in DD-RSH-CAM's gap passes into these energies. Stiff modes rule the phonons' mean energy, so the Huang–Rhys factor is a lower bound. This isn't the light of a transition within Pd's own d or f shells, which wasn't calculated. This hybrid's light, as it's calculated here, wasn't checked against measurement.", "Where Pd has a partly filled d or f shell, its levels are less sure, since its starting structures and spins come from semilocal functionals, and a hybrid too can misplace such a shell."]}, "run_times": ["HSE06 single point, with a search for lower states, in our DFT code, 2 runs (48 atoms): 235 to 285 s each on 8 vCPUs (AMD EPYC, Intel Xeon).", "HSE06 relaxation, with a search for lower states, in our DFT code, 11 runs (48 atoms): 103 to 1,468 s each on 8 vCPUs (AMD EPYC, Intel Xeon).", "HSE06 band edges of the host in our DFT code, 2 runs (4 atoms): 6 to 10 s each on 16 vCPUs (AMD EPYC, Intel Xeon).", "HSE06 relaxation of the host's own cell in our DFT code (4 atoms): 9 s on 8 vCPUs (AMD EPYC).", "DD-RSH-CAM single point, with a search for lower states, in our DFT code, 2 runs (48 atoms): 261 to 341 s each on 8 vCPUs (AMD EPYC).", "DD-RSH-CAM relaxation, with a search for lower states, in our DFT code, 11 runs (48 atoms): 252 to 1,693 s each on 8 vCPUs (AMD EPYC, Intel Xeon).", "DD-RSH-CAM band edges of the host in our DFT code, 2 runs (4 atoms): 14 to 33 s each on 16 vCPUs (AMD EPYC, Intel Xeon).", "DD-RSH-CAM relaxation of the host's own cell in our DFT code (4 atoms): 11 s on 8 vCPUs (AMD EPYC).", "HSE06 single point of a reference in our DFT code, 2 runs (1 to 4 atoms): 12 to 24 s each on 8 vCPUs (AMD EPYC).", "r²SCAN single point, with a search for lower states, in our DFT code, 5 runs (48 atoms): 27 to 102 s each on 8 vCPUs (AMD EPYC, Intel Xeon).", "r²SCAN single point of a reference in our DFT code, 2 runs (1 to 4 atoms): 3 to 4 s each on 8 vCPUs (AMD EPYC)."]}